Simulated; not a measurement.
{"formula": "PbO", "space_group": "P4/nmm", "property": "point defect", "of": {"defect": "interstitial Pb"}, "method": {"name": "HSE06 supercell at one k-point, with the atoms relaxed from where r²SCAN+rVV10 left them after a search in PBEsol, and corrected for its size, with r²SCAN+rVV10's changes of energy in a larger supercell of 100 atoms", "program": "VASP 6.6.1, with our DFT code for the band gap and the permittivities, and pydefect 0.10.1 for the correction", "known_error": "This sort of defect wasn't checked systematically, but donors' levels deeper than 0.1 eV were 0.3 eV from measured ones on average, and anion vacancies' 0.5 eV; those tests had no larger supercell and no relaxation in the hybrid."}, "notes": ["Charges from +4 to −2 were calculated, in a supercell of 48 atoms whose images lie 10.2 Å apart. There, at one mean-value k-point, away from Γ, VASP relaxed 16 defect structures with PBEsol, and then, with r²SCAN+rVV10, the best at each charge that the defect held. A relaxation stops, often at its first step in the second functional, once it is predicted to gain under 4 meV more in the first or 8 meV in the second, and that gain is counted. One that runs out of steps may have up to 50 meV left. The size correction (after Kumagai and Oba) uses a static permittivity of 8.5 to 19.5 by axis.", "VASP then relaxed the perfect cell and six of the defect's structures in HSE06, on the same lattice but without dispersion forces. The perfect cell's atoms moved by up to 0.02 Å, which gained 0.07 eV, and the defect's structures were given the same moves beforehand. The valence-band top is the perfect cell's highest level, moved by r²SCAN's step from its k-point to the true top. The gap of 1.96 eV is HSE06's by our DFT code on r²SCAN's structure, plus the 0.07 eV by which relaxing widened it at the cell's k-point. These values leave out spin–orbit coupling, which narrows the ground state's gap by 0.05 eV.", "Each charge's spin was chosen at a k-point that splits degenerate levels, and in PBEsol unless another came close there, so a higher one may be the true one. Only the nearest neighbours are listed, so longer bonds may be left out.", "The remaining notes are on the crystal's structure and ground state.", "The gap in r²SCAN+rVV10 is typically 20 to 30% too narrow, by our tests."], "caution": "Some of these results are doubtful; see the notes after them.", "structure": {"origin_choice": 2, "cell": {"a": 3.979, "c": 5.012}, "sites": [["Pb", "2c", 0.25, 0.25, 0.2363], ["O", "2a", 0.75, 0.25, 0]], "relaxed_in": "r²SCAN+rVV10", "starting_structure": "a measured one from the Crystallography Open Database"}, "values": {"host_band_gap_eV": 1.96, "stable_charges": [2, 1, 0, -1, -2], "transition_levels": [{"charges": "+2/+1", "above_valence_band_eV": 1.43, "below_conduction_band_eV": 0.53}, {"charges": "+1/0", "above_valence_band_eV": 1.45, "below_conduction_band_eV": 0.51}, {"charges": "0/-1", "above_valence_band_eV": 1.81, "below_conduction_band_eV": 0.15}, {"charges": "-1/-2", "above_valence_band_eV": 1.94, "below_conduction_band_eV": 0.02}], "capture_of_a_carrier": {"charge_before": 1, "captures": "hole", "zero_phonon_line_eV": 1.43, "relaxation_energy_eV": 0.68, "mean_phonon_energy_meV": 25, "huang_rhys_factor": null, "classical_barrier_to_nonradiative_capture_eV": 0.2, "emission_peak_if_radiative_eV": 0.75, "emission_width_at_300_K_eV": 0.46}}, "ground_state": {"method": "r²SCAN+rVV10", "program": "our DFT code", "energy_above_hull_meV_per_atom": 0, "magnetic_order": "none"}, "notes_on_the_results": {"notes": ["With r²SCAN+rVV10, VASP also relaxed the states that are stable or nearly so in a larger supercell, of 100 atoms whose images lie 12.9 Å apart, and corrected them likewise. That changed their energies by −0.03 eV at +2, −0.01 eV at +1, −0.13 eV at 0, −0.29 eV at −1 and −0.57 eV at −2. HSE06 wasn't run in that cell, and its energies at those charges are given the same changes. A still larger cell might move a level by up to as much again, either way.", "As the Fermi level rises through the gap, the defect's charge goes from +2 to +1, then 0, then −1, then −2. (+2/+1) lies 1.43 eV above the valence-band top and 0.53 eV below the conduction-band bottom. (+1/0) lies 1.45 eV above the valence-band top and 0.51 eV below the conduction-band bottom. (0/−1) lies 1.81 eV above the valence-band top and 0.15 eV below the conduction-band bottom. (−1/−2) lies 1.94 eV above the valence-band top and 0.02 eV below the conduction-band bottom.", "Counting from the valence-band top, the study from r²SCAN+rVV10's energies, in HSE06's gap of 1.89 eV on r²SCAN's structure, has (+2/0) at 1.34 eV; (0/−1) at 1.73 eV; (−1/−2) at 1.88 eV.", "At a charge of +2, it has 4 O at 2.38 to 2.45 Å, and one Pb atom has moved 0.7 Å away from it. At a charge of +1, with one unpaired electron and 46% of the atoms' spin on one Pb, it has 2 O at 2.41 Å, and one Pb atom has moved 0.8 Å away from it. At a charge of 0, with two unpaired electrons and 45% of the atoms' spin on one Pb, it has 6 Pb at 2.79 to 3.32 Å and 4 O at 2.86 to 3.07 Å, and one Pb atom has moved 1.0 Å away from it. At a charge of −1, with one unpaired electron and 41% of the atoms' spin on one Pb, it has 5 Pb at 2.75 to 3.28 Å and 4 O at 2.84 to 3.23 Å, and one Pb atom has moved 1.0 Å away from it. At a charge of −2, it has 5 Pb at 2.69 to 3.15 Å and 4 O at 3.05 to 3.14 Å, and one Pb atom has moved 1.0 Å away from it.", "The defect's own relaxation in HSE06 gained 0.35 eV at +4, 0.02 eV at +2, 0.03 eV at +1, 0.03 eV at 0, 0.03 eV at −1 and 0.04 eV at −2.", "At a charge of +1 the defect can capture a hole from the valence-band top, which frees 1.43 eV. The atoms then move, by 10.4 amu^½ Å in mass-weighted distance, and give 0.68 eV to phonons, so the emission peaks at 0.75 eV. Of that relaxation, 0.17 eV is the correction for the cell's size, mostly for the ions' polarisation beyond it. The motion and its forces are only those within the cell. By the forces that set off that motion, the phonons' mean energy is 25 meV, and so the Huang–Rhys factor is 27. That makes the band 0.31 eV wide at half its height in the cold, and 0.46 eV at 300 K. The two states' parabolas cross 0.20 eV up, which is the classical barrier to capture without light. Any error in HSE06's gap passes into these energies. Stiff modes rule the phonons' mean energy, and far softer ones the atoms' motion, so that Huang–Rhys factor can't be trusted. In our one test, HSE06 put the emission of C in GaN 0.6 eV too low.", "At a charge of +4, +2, 0 and −2 at least one starting structure didn't settle, or rearranged the whole cell, and is left out. That near the conduction-band bottom, and at so high a charge, (−1/−2) may not lie in the gap at all, given the error of the correction for the cell's size.", "The charges +1 and −1 are stable by 0.06 eV at most, which is within this method's error, so they may not all be stable."]}, "run_times": {"this_property": ["Our DFT code, r²SCAN single point, 2 runs (4 atoms): 4 s (108 k-points) and 4 s (490 k-points) on 4 vCPUs (Intel Xeon).", "Our DFT code, r²SCAN single point with band energies, 3 runs (4 atoms): from 3 s (108 k-points, bands at 89 k-points) to 5 s (216 k-points, bands at 4 k-points) on 4 vCPUs, summing to 12 s.", "Our DFT code, HSE06 single point with band energies (4 atoms, 108 k-points, bands at 1 k-point): 11 s on 16 vCPUs (AMD EPYC).", "Our DFT code, r²SCAN DFPT Γ-point phonons, permittivity and Born charges with their ground state (4 atoms, 192 k-points, further k-points of its own for the field's response): 22 s on 4 vCPUs (AMD EPYC).", "pydefect, finite-size charge corrections, 29 runs: 2 to 5 s each on 4 vCPUs, summing to 84 s.", "Its runs, timed or not, include those on the perfect crystal, and the semilocal search for the defect's structures."]}}